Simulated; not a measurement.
{"material": "amorphous Si₄₄Se₅₆", "nominal_atomic_percent": {"Se": 56.0, "Si": 44.0}, "how_its_cells_were_made": "A learned potential (a NEP) cooled 6 melts of about 100 atoms (starting temperature 1200 K) at 0.7 K/ps, under 0.3 GPa, and another, PET-MAD, annealed them. VASP, in r²SCAN+rVV10 without spin, then relaxed each glass's atoms and volume at 0 K. The melts were cooled under a load, which was chosen to bring six trial glasses near their measured densities. So fast a quench leaves more disorder than a real glass has, and the composition may really crystallise or unmix.", "cell": "Number 4 of 6. One cell's values scatter about the glass's.", "atoms_in_the_cell": {"Se": 56, "Si": 44}, "structure": {"method": "A learned potential's quench, last relaxed in r²SCAN+rVV10 by our DFT code.", "cubic_cell_side_angstrom": 14.115, "positions_angstrom": {"Se": [[5.01, 1.53, 11.2], [7.85, 2.46, 6.05], [8.81, 1.49, 11.16], [5.27, 4.21, 4.08], [6.58, 6.2, 6.88], [13.7, 4.27, 12.98], [10.1, 5.95, 11.92], [2.25, 4.46, 6.56], [2.89, 7.66, 11.72], [8.03, 12.5, 11.84], [6.59, 13.76, 8.49], [12.51, 2.01, 9.73], [4.98, 10.87, 10.98], [6.28, 11.69, 4.51], [6.63, 9.61, 8.02], [12.83, 5.47, 7.76], [12.2, 8.77, 3.86], [4.41, 8.24, 4.7], [13.29, 8.5, 11.53], [5.67, 6.86, 1.31], [1.91, 10.92, 12.96], [3.5, 10.65, 2.09], [1.85, 3.13, 2.82], [6.98, 4.79, 10.11], [10.12, 11.31, 2.22], [4.42, 2.42, 0.87], [0.44, 0.1, 4.69], [4.91, 3.01, 7.74], [0.78, 8.05, 6.41], [7.14, 10.21, 0.32], [12.15, 9.94, 8.72], [9.71, 7.69, 9.06], [11.53, 2.02, 6.09], [13.87, 12.94, 10.97], [11.41, 6.16, 1.11], [10.03, 3.99, 8.72], [1.85, 1.27, 12.69], [9.49, 0.28, 3.93], [4.05, 0.62, 4.75], [2.85, 4.42, 10.68], [12.52, 11.24, 13.59], [9.66, 10.64, 5.75], [7.93, 0.91, 0.72], [9.88, 5.48, 5.54], [10.16, 12.97, 8.74], [2.87, 10.95, 7.18], [3.68, 7.41, 8.24], [12.31, 2.48, 2.37], [13.61, 5.62, 4.08], [7.21, 4.18, 13.31], [2.01, 13.76, 1.61], [6.45, 7.52, 11.49], [2.04, 1.14, 8.77], [13.57, 13.05, 7.51], [0.29, 8.31, 1.03], [4.87, 13.0, 13.62]], "Si": [[5.52, 13.59, 3.4], [9.32, 6.05, 2.11], [10.64, 2.32, 3.95], [0.03, 9.65, 13.31], [7.47, 0.87, 2.98], [10.94, 9.98, 0.55], [2.87, 2.21, 10.89], [8.76, 10.45, 11.12], [1.68, 10.26, 9.09], [6.75, 8.74, 2.08], [6.69, 2.82, 0.89], [6.86, 1.83, 8.01], [1.49, 7.98, 8.7], [8.19, 2.94, 9.56], [9.95, 10.66, 9.01], [2.16, 0.95, 3.47], [0.37, 5.71, 6.18], [5.22, 10.0, 3.39], [6.75, 9.47, 10.34], [3.2, 8.8, 6.52], [9.23, 4.27, 3.66], [13.79, 3.87, 9.16], [2.91, 9.9, 11.12], [9.07, 5.67, 9.9], [0.91, 2.85, 7.52], [8.81, 9.07, 7.33], [8.52, 7.89, 3.39], [8.31, 7.19, 5.69], [7.11, 3.21, 3.16], [13.92, 3.36, 3.76], [12.18, 8.26, 1.63], [4.08, 0.98, 13.24], [9.04, 9.46, 13.27], [13.75, 11.48, 9.17], [10.07, 9.61, 3.78], [6.21, 4.07, 6.15], [0.54, 4.81, 11.15], [13.93, 0.31, 9.28], [4.09, 12.82, 1.65], [8.4, 13.69, 9.97], [8.41, 7.3, 12.74], [13.76, 2.02, 5.65], [0.84, 7.11, 10.81], [7.64, 6.05, 0.44]]}}, "density": {"method": "The volume that VASP's r²SCAN+rVV10 gave after the learned potential's quench.", "known_error": "It was about 4% under the measured density in 32 chalcogenide glasses and films.", "g_per_cm3": 3.34}, "thermal_conductivity": {"method": "Calculated by the harmonic theory of Allen and Feldman, in r²SCAN+rVV10 without spin, by our plane-wave PAW DFT code. That relaxed the cell's atoms again at its volume, to 0.003 eV/Å, and found its force constants by perturbation theory, at 300 eV and Γ. They were interpolated to 4×4×4 wavevectors, with the long-ranged forces of the Born charges. A mode's diffusivity sums its couplings to the others by the heat flux, and we gave that sum's delta function a Gaussian's standard deviation of 0.57 meV, which is four spacings of the lower half of the modes. The modes have Bose–Einstein statistics, and the structure is frozen at every temperature. Anharmonicity, the long free paths of sound waves, any electrons' heat and a film's interfaces are left out.", "known_error": "It usually reads low, and it failed its check on changes. For about 35 chalcogenide glasses and films at room temperature, it gave a median of about 0.75 of the measured value, and 0.6 to 1.15 for eight in ten. Most bulk selenides read about 0.7, as did Ge₂Sb₂Te₅, the best-measured film, while one laboratory's films and two Te-rich glasses mostly read high. It followed the changes among bulk Ge–Ga–Se glasses, but among like tellurides it did worse than assuming none. Other temperatures are unchecked, and many such glasses soften or crystallise below 600 K.", "at_300_k_w_per_m_k": 0.194, "along_x_y_and_z_at_300_k_w_per_m_k": [0.172, 0.209, 0.201], "by_temperature_w_per_m_k": {"100 K": 0.154, "150 K": 0.173, "200 K": 0.183, "250 K": 0.19, "300 K": 0.194, "400 K": 0.198, "500 K": 0.201, "600 K": 0.202}}, "dielectric_response": {"method": "Perturbation theory in r²SCAN+rVV10 by our DFT code, on one shifted k-point, with the ions' part from the harmonic modes at Γ. One soft mode can dominate that part in a cell.", "known_error": "These weren't checked against measurements, and defect levels in a quenched cell's gap can inflate them. In 99 chalcogenide cells the electronic constant was a median 6% above that of a method in VASP, and the static one 9%.", "electronic_dielectric_constant": 6.04, "static_dielectric_constant": 7.85, "mean_born_charges_e": {"Se": -1.3, "Si": 1.66}}, "run_times": ["r²SCAN+rVV10 relaxation, perturbation theory with a field and Allen–Feldman sums in our DFT code (100 atoms): 703 s on 16 vCPUs (AMD EPYC)."]}